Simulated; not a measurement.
{"formula": "BaZrN2", "space_group": "P4/nmm", "property": "point defect", "of": {"defect": "N vacancy", "site": ["N", "2c", 0.25, 0.25, 0.6755]}, "method": {"name": "DD-RSH-CAM supercell at one k-point, with the atoms held where r²SCAN left them after a search in PBEsol, and corrected for its size", "program": "VASP 6.6.1, with our DFT code for the band gap and the permittivities, and pydefect 0.10.1 for the correction", "known_error": "Seven anion vacancies' levels were 0.2 eV from measured ones on average."}, "notes": ["Charges from +3 to +1 were calculated, in a supercell of 64 atoms whose images lie 11.8 Å apart. There, at one mean-value k-point, away from Γ, VASP relaxed five defect structures with PBEsol, and then, with r²SCAN, the best at each charge that the defect held. A relaxation stops, often at its first step in the second functional, once it is predicted to gain under 4 meV more in the first or 8 meV in the second, and that gain is counted. One that runs out of steps may have up to 50 meV left. The size correction (after Kumagai and Oba) uses a static permittivity of 22 to 34 by axis. Of two sites it is on the one that is lowest at a charge of +3, by 0.86 eV in PBEsol. Its other charges were started only there, and on another site its levels may differ.", "VASP then ran DD-RSH-CAM on three of the defect's structures and on the perfect cell, with the atoms held. Those are the states that were stable in r²SCAN or might become so, and the hybrid hasn't tested any other charge. The valence-band top is the perfect cell's highest level, moved by r²SCAN's step from its k-point to the true top, and the gap of 2.4 eV is DD-RSH-CAM's by our DFT code. DD-RSH-CAM's share of exact exchange falls from 100% at short range to 15% at long range, which is the inverse of the crystal's electronic permittivity, and is half way between at 0.4 Å. Where a band edge is made of d levels whose shell isn't full, DD-RSH-CAM's gap can be far too wide: by 1 to 3 eV in the monoxides from MnO to NiO (Liu et al., 2020, J. Phys.: Condens. Matter 32, 015502). In our tests it is 0.7 eV too wide in TiO₂, whose shell is empty, and in LiCoO₂, whose cobalt has no moment, it is 6.5 eV where HSE06 gives 4.2.", "A shallow level's depth isn't the hybrid's own, since the model takes its mass and permittivity from the study in r²SCAN.", "The remaining notes are on the crystal's structure and ground state.", "The gap in r²SCAN is typically 20 to 30% too narrow, by our tests."], "caution": "Some of these results are doubtful; see the notes after them.", "structure": {"origin_choice": 2, "cell": {"a": 4.17, "c": 8.404}, "sites": [["Ba", "2c", 0.25, 0.25, 0.3481], ["Zr", "2c", 0.25, 0.25, 0.9124], ["N", "2a", 0.75, 0.25, 0], ["N", "2c", 0.25, 0.25, 0.6755]], "relaxed_in": "r²SCAN", "starting_structure": "a calculated one from the Materials Project"}, "values": {"host_band_gap_eV": 2.37, "stable_charges": [2, 1, 0], "further_charges_may_be_stable": true, "transition_levels": [{"charges": "+2/+1", "above_valence_band_eV": 1.24, "below_conduction_band_eV": 1.13}, {"charges": "+1/0", "above_valence_band_eV": 2.37, "below_conduction_band_eV": 0.0, "kind": "shallow donor"}]}, "ground_state": {"method": "r²SCAN", "program": "our DFT code", "energy_above_hull_meV_per_atom": 0, "magnetic_order": "none"}, "notes_on_the_results": {"notes": ["As the Fermi level rises through the gap, the defect's charge goes from +2 to +1, then 0. (+2/+1) lies 1.24 eV above the valence-band top and 1.13 eV below the conduction-band bottom. (+1/0) is shallow: no supercell had that charge, and a hydrogen-like model with a calculated band mass of 0.33 free-electron masses binds it by under 0.01 eV. No negative state was found to be stable in the gap.", "Counting from the valence-band top, the study from r²SCAN's energies, in HSE06's gap of 2.1 eV, has (+2/+1) at 1.18 eV; (+1/0) shallow, under 0.01 eV from the conduction-band bottom by a hydrogen-like model. That puts (+2/+1) 0.89 eV below HSE06's conduction-band bottom.", "At a charge of +2, with one unpaired electron and 58% of the atoms' spin on one Zr, its nearest Zr (at first 1.99 Å away) moves about 0.1 Å outwards. At a charge of +1, its nearest Zr (at first 1.99 Å away) moves about 0.1 Å outwards.", "At a charge of +3, DD-RSH-CAM leaves a force of 0.9 eV/Å, net of any in the perfect cell, on an atom of a localised state that misses being stable by 0.29 eV, so that state might gain up to some tenths of an eV by relaxing.", "No run was made at a charge of 0, so a deeper state there isn't ruled out. No run was made at a negative charge, since the search stops where PBEsol shows no level of the defect's own for more electrons, so such a state isn't ruled out. No search was made for a distortion that traps its electron on the host's atoms, and one so light is taken to stay free.", "The remaining notes are on the crystal's structure and ground state.", "Learned potentials relaxed some other structures of this formula and put them higher, and DFT didn't calculate them, so one may still be lower."]}, "run_times": {"this_property": ["Our DFT code, r²SCAN DFPT permittivity and Born charges with their ground state (8 atoms, 144 k-points, further k-points of its own for the field's response): 12 s on 16 vCPUs (AMD EPYC).", "Our DFT code, RPA@r²SCAN dielectric matrix at one q-point with its ground state (8 atoms, 4 k-points, 1,312 empty bands, 150 eV screening cutoff): 13 s on 16 vCPUs (AMD EPYC).", "Our DFT code, DD-RSH-CAM single point (8 atoms, 128 k-points): 30 s on 16 vCPUs (AMD EPYC).", "Our DFT code, DD-RSH-CAM's screened stand-in single point with band energies (8 atoms, 128 k-points, bands at 1 k-point): 50 s on 16 vCPUs (AMD EPYC).", "Our DFT code, r²SCAN single point (8 atoms, 64 k-points): 3 s on 4 vCPUs (Intel Xeon 6975P-C).", "Our DFT code, HSE06 single point with band energies (8 atoms, 128 k-points, bands at 1 k-point): 24 s on 16 vCPUs (AMD EPYC).", "Our DFT code, r²SCAN single point with band energies (8 atoms, 128 k-points, bands at 4 k-points): 4 s on 4 vCPUs (Intel Xeon 6975P-C).", "Our DFT code, r²SCAN DFPT Γ-point phonons, permittivity and Born charges with their ground state (8 atoms, 144 k-points, further k-points of its own for the field's response): 68 s on 4 vCPUs (Intel Xeon 6975P-C).", "pydefect, finite-size charge corrections, 11 runs: 2 to 4 s each on 4 vCPUs (AMD EPYC), summing to 30 s.", "Its runs, timed or not, include those on the perfect crystal, and the semilocal search for the defect's structures."]}}